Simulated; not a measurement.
{"formula": "CsLiSnCl4", "space_group": "P2_1/m", "property": "relaxed structure and formation energy", "method": {"name": "r²SCAN+rVV10", "program": "dft"}, "notes": ["The values with spin–orbit coupling rest on a further run, with no atom moved. All the others leave it out.", "The hull is built from a list of measured and predicted phases of these elements, in the same method. Most of those were relaxed by a learned potential and then loosely by DFT, which in a few left the potential's cell as it was.", "A label such as Cl1 counts that element's sites, in the structure's order.", "The formation energy is relative to bcc Cs, bcc Li, grey Sn and Cl₂ molecules.", "Our list of phases has no other structure of this formula, so none was compared.", "The gap of a halide in r²SCAN+rVV10 is typically 25 to 35% too narrow, by our tests."], "caution": "Some of these results are doubtful; see the notes after them.", "structure": {"cell": {"a": 6, "b": 7.147, "c": 10.249, "beta": 115.61}, "sites": [["Cs", "2e", 0.1826, 0.25, 0.4278], ["Li", "2e", 0.7034, 0.25, 0.802], ["Sn", "2e", 0.3452, 0.25, 1.0281], ["Cl", "2e", 0.8462, 0.25, 0.6341], ["Cl", "2e", 0.9339, 0.25, 0.0569], ["Cl", "4f", 0.55, 0.0144, 0.2329]], "relaxed_in": "r²SCAN+rVV10", "before_relaxation": {"source": "a calculated one from the Alexandria database", "space_group": "P2_1/m", "cell": {"a": 7.347, "b": 7.193, "c": 9.419, "beta": 110.25}, "sites": [["Cs", "2e", 0.2303, 0.25, 0.4585], ["Li", "2e", 0.7578, 0.25, 0.8262], ["Sn", "2e", 0.2807, 0.25, 0.9866], ["Cl", "2e", 0.9206, 0.25, 0.6578], ["Cl", "2e", 0.9823, 0.25, 0.0766], ["Cl", "4f", 0.4595, 0.0043, 0.2001]]}}, "values": {"formation_energy_eV_per_atom": -1.793, "energy_above_hull_meV_per_atom": 45, "cohesive_energy_eV_per_atom": 3.38, "band_gap_eV": 3.41, "gap_is_direct": false, "least_direct_gap_eV": 3.44, "density_g_per_cm3": 3.35, "volume_Å3_per_atom": 28.31, "magnetic_order": "none", "formation_energy_with_spin_orbit_eV_per_atom": -1.79, "band_gap_with_spin_orbit_eV": 3.35, "least_direct_gap_with_spin_orbit_eV": 3.38, "dimensions_of_bonding": 3, "is_polar": false, "nearest_neighbours_Å": {"Li–Cl": 2.23, "Sn–Cl": 2.55, "Cs–Cl": 3.43}, "neighbours": {"Cs": "11 Cl at 3.43 to 3.94 Å and 1 Li at 3.76 Å", "Li": "4 Cl (1 at 2.23, 2 at 2.35 and 1 at 2.37 Å) [LiCl₄ tetrahedron, angles 101 to 128°]", "Sn": "3 Cl (2 at 2.55 and 1 at 2.61 Å) [SnCl₃ trigonal pyramid]", "Cl1": "1 Li at 2.23 Å and 4 Cs (1 at 3.50, 1 at 3.61 and 2 at 3.62 Å)", "Cl2": "1 Li at 2.37 Å, 1 Sn at 2.61 Å and 1 Cs at 3.43 Å", "Cl3": "1 Li at 2.35 Å, 1 Sn at 2.55 Å and 3 Cs (1 at 3.66, 1 at 3.83 and 1 at 3.94 Å)"}, "shortest_distances_of_other_pairs_Å": {"Li–Sn": 3.53}, "lowest_mixture_of_other_formulas": [{"formula": "CsSnCl3", "space_group": "P2_1/c", "share_of_atoms": 0.714, "formation_energy_eV_per_atom": -1.724, "structure_is_from": "the Materials Project"}, {"formula": "LiCl", "space_group": "Fm-3m", "share_of_atoms": 0.286, "formation_energy_eV_per_atom": -2.126, "structure_is_from": "the Materials Project"}], "energy_above_that_mixture_meV_per_atom": 45}, "notes_on_the_results": {"notes": ["DFT reaches this structure both by itself and after a learned potential has taken the relaxation's first steps. No distortion of lower symmetry was looked for, except any that an order of spins or orbitals brings, so the crystal may be unstable against one.", "The crystal's relaxation moved far from the starting structure.", "Through its 4 Cl, Li shares corners with 3 Sn. Through its 3 Cl, Sn shares corners with 3 Li. That count leaves out Cs.", "No moments survive from a start with parallel spins.", "The band gap is indirect, from the zone-boundary point k = (0.5, 0, 0) to a point near k = (0.5, 0.26, −0.03). At their nearest, the two edges' k-points lie 0.23 Å⁻¹ apart. The least direct gap lies at a point near k = (0.5, 0.21, 0). Here k is in the reciprocal axes of the conventional cell."], "on_the_method": {"known_error": "On compounds with a large volume per atom in our tests, it missed measured formation enthalpies by 0.06 eV per atom and volumes by 1.7% on average. Its competing phases and elements may have used any of our builds. Put on one zero, their energies agreed within 0.13 meV per atom in nine of ten, but about one magnetic run in fifty ended in another state."}}, "run_times": {"relaxation_and_ground_state": ["The learned potential PET-MAD, first guess at the structure, which DFT may not use (14 atoms): 13 s on 4 vCPUs (AMD EPYC).", "r²SCAN+rVV10 single point, 3 runs (14 atoms, 24 k-points): from 13 s to 27 s (spin-polarised) on 4 vCPUs (Intel Xeon), summing to 66 s.", "r²SCAN+rVV10 single point (14 atoms, 96 k-points): 9 s on 16 vCPUs (Intel Xeon).", "r²SCAN+rVV10 relaxation, 4 runs (14 atoms): from 6 s (24 k-points, 2 steps) to 25 s (24 k-points, 13 steps) on 16 vCPUs (Intel Xeon), summing to 48 s.", "r²SCAN+rVV10 single point with band energies, 3 runs (14 atoms, 24 k-points): from 11 s (bands at 67 k-points) to 15 s (bands at 64 k-points) on 16 vCPUs (Intel Xeon), summing to 39 s.", "r²SCAN+rVV10+SOC single point with band energies (14 atoms, 24 k-points, bands at 14 k-points): 28 s on 16 vCPUs (Intel Xeon).", "Together these used 38 vCPU-minutes."]}}